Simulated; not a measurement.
{"formula": "Fe7C3", "space_group": "P6_3mc", "property": "electric field gradients and quadrupole couplings", "method": {"name": "r²SCAN", "program": "dft", "known_error": "In our tests on 74 crystals, none a known magnet or with a U, 83 quadrupole couplings lay typically 10% from the measured ones, but small ones can be far off, and in four salts with nearly degenerate d orbitals Fe's Mössbauer splittings were mostly 1.6 to 3 times too large."}, "notes": ["The gradients are for atoms at rest. Vzz is the tensor's principal value of largest size. A site's number counts its element's sites in the structure's order.", "The gradients are those of the magnetic state, whose order, uneven filling of the orbitals or slight distortion can give a site a gradient or an asymmetry that the structure's symmetry forbids. Where it makes a site's atoms differ, the largest is given.", "The remaining notes are on the crystal's structure and ground state.", "A real form can lie above another if it is made at high pressure or temperature. DFT can also misrank two forms, as r²SCAN puts rutile above anatase, and hcp Co above bcc.", "r²SCAN puts the magnetic metals Cr, Fe and Co too low in energy beside many of their compounds, so one that has been made can seem unstable, most of all where that element is among its competing phases.", "r²SCAN can give a metal moments that are too large, or that the real one lacks, and can choose the wrong order."], "caution": "Some of these results are doubtful; see the notes after them.", "values": {"sites": {"Fe1": {"Vzz_1e21_V_per_m2": 2.75, "asymmetry": 0.0}, "Fe2": {"Vzz_1e21_V_per_m2": 4.5, "asymmetry": 0.03}, "Fe3": {"Vzz_1e21_V_per_m2": -3.73, "asymmetry": 0.01}, "C": {"Vzz_1e21_V_per_m2": -0.75, "asymmetry": 0.71, "Vzz_axis": "at 46° to its shortest bond (to Fe)"}}}, "structure": {"cell": {"a": 6.839, "c": 4.508}, "sites": [["Fe", "2b", "1/3", "2/3", 0], ["Fe", "6c", 0.1233, 0.8767, 0.1716], ["Fe", "6c", 0.4552, 0.5448, 0.4983], ["C", "6c", 0.1845, 0.8155, 0.7754]], "relaxed_in": "r²SCAN", "starting_structure": "a calculated one from the Materials Project"}, "ground_state": {"method": "r²SCAN", "program": "dft", "energy_above_hull_meV_per_atom": 200, "magnetic_order": "ferromagnetic"}, "notes_on_the_results": {"notes": ["By Löwdin's projections, C's p orbital along the axis of Vzz holds 1.21 electrons, and the two across it 1.18 each on average. These counts move charge from anions to cations, so they compare only between sites with like neighbours, and to about 0.03 electron. In our tests an imbalance of under 0.2 electron followed the gradient poorly.", "At Fe1, Fe2 and Fe3, a coarser mesh of k-points may change the gradient by up to a quarter, or by 0.04 × 10²¹ V/m² where it is small.", "The remaining notes are on the crystal's structure and ground state.", "Another structure of this formula, one from the Materials Project in space group Pnma, lies 11 meV per atom below the crystal."]}, "run_times": {"this_property": ["r²SCAN single point with electric field gradients, 2 runs (20 atoms, spin-polarised): 71 s (704 k-points) and 2.0 min (1,400 k-points) on 16 vCPUs (AMD EPYC).", "r²SCAN single point (20 atoms, 704 k-points, spin-polarised): 97 s on 16 vCPUs (AMD EPYC).", "Together these used 77 vCPU-minutes."]}}